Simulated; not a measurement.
{"formula": "Ba2CaGaTe5", "space_group": "Cmc2_1", "property": "relaxed structure and formation energy", "method": {"name": "r²SCAN+rVV10", "program": "dft"}, "notes": ["The values with spin–orbit coupling rest on a further run, with no atom moved and the spins started along c. All the others leave it out.", "The hull is built from a list of measured and predicted phases of these elements, in the same method. Most of those were relaxed by a learned potential and then loosely by DFT, which in a few left the potential's cell as it was.", "A label such as Ba1 counts that element's sites, in the structure's order.", "The formation energy is relative to bcc Ba, fcc Ca, α-Ga and trigonal Te.", "Our list of phases has no other structure of this formula, so none was compared.", "A non-collinear magnetic order, of which none was calculated, may be lower.", "Its gap is called direct or indirect in the zone of the magnetic cell, which is twice as large as the crystal's primitive cell and folds its bands.", "Its band edges weren't searched for again with spin–orbit coupling, so its gap with that may be too wide. Its two gaps alone don't show whether spin–orbit coupling has inverted the bands.", "Where the moments lie on non-metals, the gap in r²SCAN+rVV10 can be far narrower than a hybrid functional's.", "r²SCAN+rVV10 can choose the wrong magnetic order, or give one to a crystal that really has none."], "caution": "Some of these results are doubtful; see the notes after them.", "values": {"formation_energy_eV_per_atom": -1.412, "energy_above_hull_meV_per_atom": 87, "cohesive_energy_eV_per_atom": 3.88, "band_gap_eV": 0.22, "gap_is_direct": false, "least_direct_gap_eV": 0.32, "density_g_per_cm3": 5.33, "volume_Å3_per_atom": 35.41, "magnetic_order": "antiferromagnetic", "kind_of_order_is_decided_in_this_method": true, "net_moment_μB_per_formula_unit": 0.0, "formation_energy_with_spin_orbit_eV_per_atom": -1.41, "band_gap_with_spin_orbit_eV": 0.12, "dimensions_of_bonding": 3, "is_polar": true, "nearest_neighbours_Å": {"Ga–Te": 2.62, "Ca–Te": 3.04, "Ba–Te": 3.39}, "neighbours": {"Ba1": "8 Te at 3.39 to 3.82 Å", "Ba2": "8 Te at 3.42 to 3.73 Å", "Ca": "6 Te at 3.04 to 3.23 Å [CaTe₆ octahedron, angles 85 to 94°]", "Ga": "4 Te (1 at 2.62, 1 at 2.64 and 2 at 2.74 Å) [GaTe₄ tetrahedron, angles 103 to 113°]", "Te1": "2 Ga at 2.74 Å (113° apart), 1 Ca at 3.21 Å and 2 Ba at 3.70 and 3.73 Å", "Te2": "2 Ca at 3.16 Å, 1 Te at 3.39 Å and 3 Ba (2 at 3.52 and 1 at 3.82 Å)", "Te3": "1 Ga at 2.64 Å, 2 Ca at 3.23 Å and 3 Ba (2 at 3.58 and 1 at 3.69 Å)", "Te4": "1 Ca at 3.04 Å and 4 Ba (2 at 3.39 and 2 at 3.42 Å)", "Te5": "1 Ga at 2.62 Å, 1 Te at 3.39 Å and 4 Ba (2 at 3.56 and 2 at 3.61 Å)"}, "shortest_distances_of_other_pairs_Å": {"Ca–Ga": 3.89}, "lowest_mixture_of_other_formulas": [{"formula": "BaGa2Te4", "space_group": "P4/nbm", "share_of_atoms": 0.389, "formation_energy_eV_per_atom": -0.932, "structure_is_by_analogy": true}, {"formula": "BaTe", "space_group": "Fm-3m", "share_of_atoms": 0.222, "formation_energy_eV_per_atom": -2.114, "structure_is_from": "the Materials Project"}, {"formula": "CaTe", "space_group": "Fm-3m", "share_of_atoms": 0.222, "formation_energy_eV_per_atom": -1.927, "structure_is_from": "the Materials Project"}, {"formula": "BaTe2", "space_group": "I4/mcm", "share_of_atoms": 0.167, "formation_energy_eV_per_atom": -1.433, "structure_is_from": "the Materials Project"}], "energy_above_that_mixture_meV_per_atom": 87}, "structure": {"cell": {"a": 4.568, "b": 19.424, "c": 14.364}, "sites": [["Ba", "4a", 0, 0.1196, 0], ["Ba", "4a", 0, 0.1355, 0.3388], ["Ca", "4a", 0, 0.1814, 0.6651], ["Ga", "4a", 0, 0.4572, 0.2796], ["Te", "4a", 0, 0.0164, 0.6801], ["Te", "4a", 0, 0.3161, 0.0134], ["Te", "4a", 0, 0.3251, 0.3236], ["Te", "4a", 0, 0.338, 0.665], ["Te", "4a", 0, 0.5177, 0.4423]], "relaxed_in": "r²SCAN+rVV10", "before_relaxation": {"source": "a calculated one from the Alexandria database", "space_group": "Cmc2_1", "cell": {"a": 4.543, "b": 20.526, "c": 14.222}, "sites": [["Ba", "4a", 0, 0.1218, 0], ["Ba", "4a", 0, 0.1249, 0.3637], ["Ca", "4a", 0, 0.2068, 0.6682], ["Ga", "4a", 0, 0.4337, 0.26], ["Te", "4a", 0, 0.0477, 0.6508], ["Te", "4a", 0, 0.2998, 0.0167], ["Te", "4a", 0, 0.3101, 0.3258], ["Te", "4a", 0, 0.3582, 0.6797], ["Te", "4a", 0, 0.4995, 0.4181]]}}, "notes_on_the_results": {"notes": ["DFT reaches this structure both by itself and after a learned potential has taken the relaxation's first steps. No distortion of lower symmetry was looked for, except any that an order of spins or orbitals brings, so the crystal may be unstable against one.", "The crystal's relaxation moved far from the starting structure.", "Through its 8 Te, Ba1 shares faces with 3 Ba, edges with 3 Ba, 3 Ca and 2 Ga, and corners with 4 Ba, 3 Ca and 2 Ga. Through its 8 Te, Ba2 shares faces with 3 Ba, edges with 3 Ba, 3 Ca and 2 Ga, and corners with 4 Ba, 3 Ca and 1 Ga. Through its 6 Te, Ca shares edges with 6 Ba, 2 Ca and 2 Ga, and corners with 6 Ba. Through its 4 Te, Ga shares edges with 4 Ba and 2 Ca, and corners with 3 Ba and 2 Ga (Ga–Te–Ga 113°).", "In its magnetic order, a distortion shifts atoms by up to 0.01 Å, which is averaged out in the structure that is given."], "on_the_method": {"known_error": "On compounds with a large volume per atom in our tests, it missed measured formation enthalpies by 0.06 eV per atom and volumes by 1.7% on average. Its competing phases and elements may have used any of our builds. Put on one zero, their energies agreed within 0.13 meV per atom in nine of ten, but about one magnetic run in fifty ended in another state."}}, "run_times": {"relaxation_and_ground_state": ["The learned potential PET-MAD, first guess at the structure, which DFT may not use (18 atoms): 13 s on 4 vCPUs (Intel Xeon).", "r²SCAN+rVV10 single point, 2 runs (18 atoms, 20 k-points, spin-polarised): 68 s to 2.6 min each on 4 vCPUs (Intel Xeon).", "r²SCAN+rVV10 single point, 12 runs (light settings): from 17 s (18 atoms, 81 k-points, spin-polarised) to 66 s (36 atoms, 40 k-points) on 16 vCPUs, summing to 6.9 min.", "r²SCAN+rVV10 relaxation, 13 runs: from 27 s (18 atoms, 180 k-points, 2 steps) to 2.7 min (18 atoms, 81 k-points, 14 steps) on 16 vCPUs, summing to 20 min.", "r²SCAN+rVV10 single point with band energies, 5 runs (36 atoms, spin-polarised): from 37 s (12 k-points, bands at 13 k-points) to 12 min (80 k-points, bands at 62 k-points) on 16 vCPUs, summing to 20 min.", "r²SCAN+rVV10+SOC single point with band energies (36 atoms, 12 k-points, bands at 13 k-points): 2.2 min on 16 vCPUs (AMD EPYC).", "Together these used 13 vCPU-hours."]}}